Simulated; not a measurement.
{"material": "Two layers of MoSi₂N₄, parallel, under a vertical pressure of 1 GPa", "series": ["Two layers of MoSi₂N₄, parallel: the vertical pressure changes"], "method": "Plane-wave PAW DFT in VASP, with static nuclei and a dipole correction, for a free-standing stack. It's relaxed in r²SCAN+rVV10 at 550 eV and 15×15 k-points, and again in each of rev-vdW-DF2, optB86b-vdW and LDA, on that method's own lattice. The lattice is the lone layer's. HSE06-D3(BJ) gives single points on the r²SCAN+rVV10 structures, at 450 eV and 6×6 k-points. Levels are generalised Kohn–Sham ones, on the mesh and the lines of symmetry, or for HSE06 on its mesh and at the main method's edges and valleys. Spin–orbit coupling is left out unless it's named, and starts with spin were tried in r²SCAN+rVV10. Each layer's type of structure is assumed, and it may never have been made in that form. The whole upper layer is shifted along the cell's long diagonal, and at each shift only its mean place in the plane is held. Each stacking keeps its symmetry, which in the hollows is threefold. Barriers and stresses are read from a Fourier series through those energies and slopes. The pressure is a constant force on the outermost atoms, whose work the energies include. Real bilayers switch by moving their walls, so the barrier gives no coercive field. The FFT grids are set by hand, so that compared runs share them, and VASP warns wherever one is under its accurate size.", "definitions": "In the eclipsed stacking the facing anions lie over each other, and the hollow ones are a third and two thirds of the cell's long diagonal from it. A stacking's letters are its planes' sites from the bottom, with capitals for the anions and a space between layers. Two layers are parallel if the sites run the same way from the first plane of each to its second. The binding energy is against the layers alone on the same lattice, per area of one interface, and a spacing is between the facing planes of atoms. The potential's step is the electrostatic potential in the vacuum above less that below, and so is positive where the dipole points up. An electron's vacuum level is that much higher below than above. The polarisation is the dipole per area, which is ε₀ times the step. The moved electrons are those that cross the middle of a gap as the layers are put together.", "known_errors": ["Against measurements, r²SCAN+rVV10's mean absolute error, as a share of their mean, is 16% for the steps of BN's and four dichalcogenides' parallel stacks of 2 to 6 layers (chiefly Wang et al., arXiv:2108.07659, and Cao et al., arXiv:2407.20303; 14 values, mostly too low; 18% in changes between like cases, with 13 of 16 the right way; mark met); 2.8% for a BN bilayer's steps up to 1.7 GPa (arXiv:2609.30491; 5 values, mostly too high; 13% in changes between like cases, with 10 of 10 the right way; mark met); 6% for the splittings at K between the layers of WSe₂ (2 values; 36% in changes between like cases, with 1 of 1 the right way; mark met); 7% for bilayers' shear modes (10 values, mostly too low; 29% in changes between like cases, with 4 of 4 the right way; mark met); 6% for their breathing modes (7 values, mostly too low; 48% in changes between like cases, with 5 of 5 the right way; mark met); 51% for a shear wall's width in WS₂ (Weston et al., arXiv:1911.12664, who don't define it; 1 value, too high; mark missed); 0.3% for hexagonal layers' lattice constants, against their bulk crystals' (11 values, mostly too high; 2.2% in changes between like cases, with 53 of 53 the right way; mark met); 1.6% for the distances between layers' middles, against their bulk crystals' (13 values, mostly too high; 3.4% in changes between like cases, with 67 of 67 the right way; mark met). The marks are our own, and were set beforehand.", "Barriers and binding energies weren't checked against measurements. In an early sample of these bilayers, the bridge's energy differs from the RPA's by 6% (40 cases, and 30% at worst) in r²SCAN+rVV10, and by 77% (40 cases, mostly above, and 124% at worst) in HSE06-D3(BJ). Neither the RPA nor HSE06-D3(BJ) has its own spacings, on which that energy depends steeply.", "The LDA has no long-range dispersion. Its binding energies in an early sample of bilayers differ from r²SCAN+rVV10's by 34% (144 cases, mostly below, and 50% at worst).", "In an early sample, Quantum ESPRESSO differs from VASP by 7% (47 cases, mostly below, and at worst −9.9 against +1.9 mV) in the step, and 11% (56 cases, mostly below, and 18% at worst) in the bridge's energy. Each such percentage is the sum of the differences' sizes over the sum of the values'. A later case can differ by more than the sample's worst.", "A Janus layer's own step differs between the codes through Quantum ESPRESSO's potentials, which were made for PBE. In one MoSSe layer its step is 11% under VASP's with PseudoDojo's and 5% over with SG15's, while harder potentials move VASP's by under 2%.", "Band edges and gaps weren't checked against measurements. These methods' gaps, HSE06's included, are usually under a free layer's quasiparticle gap."], "layers_from_the_bottom": [{"layer": "MoSi₂N₄", "structure": "of MoSi₂N₄'s type", "r²SCAN+rVV10": {"own_lattice_constant_A": 2.891, "strain_percent": 0.0, "size_of_its_own_step_V": 0.0}}], "symmetry": "The two hollow stackings are each other's mirror images, with the same energy and opposite dipoles. So only the first is listed, and the bridge and the eclipsed stacking have no vertical dipole.", "lattice_constant_A": {"r²SCAN+rVV10": 2.891, "rev-vdW-DF2": 2.903, "optB86b-vdW": 2.903, "LDA": 2.878}, "stackings": {"first hollow": {"sites": "AbBcBbA BcCaCcB", "spacing_A": {"r²SCAN+rVV10": 2.911, "rev-vdW-DF2": 2.902, "optB86b-vdW": 2.896, "LDA": 2.881}, "potential's_step_mV": {"r²SCAN+rVV10": 159.4, "rev-vdW-DF2": 169.0, "optB86b-vdW": 170.3, "LDA": 178.4, "HSE06-D3(BJ)": 154.9}, "upward_force_left_on_the_upper_layer_eV_per_A_per_cell": {"HSE06-D3(BJ)": -0.079}, "electrons_moved_up_1e12_per_cm2": {"r²SCAN+rVV10": [-3.32]}, "rise_of_the_mean_potential_at_the_atoms_between_the_layers_mV": {"r²SCAN+rVV10": 154.9, "rev-vdW-DF2": 164.7, "rev-vdW-DF2 with spin–orbit coupling": 164.7, "optB86b-vdW": 165.9, "LDA": 173.4, "HSE06": 151.0}, "shear_mode_of_rigid_layers_per_cm": {"r²SCAN+rVV10": 20.7, "rev-vdW-DF2": 20.0, "optB86b-vdW": 20.1, "LDA": 19.8}, "breathing_mode_of_rigid_layers_per_cm": {"r²SCAN+rVV10": 39.1, "rev-vdW-DF2": 38.0, "optB86b-vdW": 38.3, "LDA": 35.1}, "gap_eV": {"r²SCAN+rVV10": 1.723, "rev-vdW-DF2": 1.552, "rev-vdW-DF2 with spin–orbit coupling": 1.548, "optB86b-vdW": 1.553, "LDA": 1.537, "HSE06": 2.201}, "valence_and_conduction_edges_against_the_vacuum_above_eV": {"r²SCAN+rVV10": [-5.274, -3.551], "rev-vdW-DF2": [-5.374, -3.822], "rev-vdW-DF2 with spin–orbit coupling": [-5.375, -3.827], "optB86b-vdW": [-5.335, -3.782], "LDA": [-5.342, -3.805], "HSE06": [-5.684, -3.483]}, "their_places": {"r²SCAN+rVV10": ["Γ, with 93% and 7% on the layers from the bottom", "K, with 0% and 100% on the layers from the bottom"], "rev-vdW-DF2 with spin–orbit coupling": ["Γ, with 93% and 7% on the layers from the bottom", "K, with 0% and 100% on the layers from the bottom"], "HSE06": ["Γ, with 93% and 7% on the layers from the bottom", "K, with 0% and 100% on the layers from the bottom"]}}, "bridge": {"sites": "midway between the hollows", "energy_over_the_first_hollow_meV_per_cell": {"r²SCAN+rVV10": 16.02, "LDA": 14.04, "HSE06-D3(BJ)": 20.99}, "spacing_A": {"r²SCAN+rVV10": 2.988, "LDA": 2.971}, "upward_force_left_on_the_upper_layer_eV_per_A_per_cell": {"HSE06-D3(BJ)": -0.075}}, "eclipsed": {"sites": "AbBcBbA AbBcBbA", "energy_over_the_first_hollow_meV_per_cell": {"r²SCAN+rVV10": 84.8, "rev-vdW-DF2": 77.66, "optB86b-vdW": 78.89, "LDA": 66.16, "HSE06-D3(BJ)": 107.74}, "spacing_A": {"r²SCAN+rVV10": 3.36, "rev-vdW-DF2": 3.347, "optB86b-vdW": 3.337, "LDA": 3.394}, "upward_force_left_on_the_upper_layer_eV_per_A_per_cell": {"HSE06-D3(BJ)": -0.068}}}, "sliding_between_the_hollows": {"change_in_the_step_from_the_first_to_the_second_mV": {"r²SCAN+rVV10": -318.7, "rev-vdW-DF2": -338.0, "optB86b-vdW": -340.5, "LDA": -356.7, "HSE06-D3(BJ)": -309.7}, "half_the_change_in_polarisation_pC_per_m": {"r²SCAN+rVV10": 1.411, "rev-vdW-DF2": 1.497, "optB86b-vdW": 1.507, "LDA": 1.579, "HSE06-D3(BJ)": 1.371}, "methods_agree_on_that_change's_sign": "yes", "barrier_from_the_lower_hollow_meV_per_cell": {"r²SCAN+rVV10": 16.02, "LDA": 14.04}, "barrier_from_the_lower_hollow_meV_per_A2": {"r²SCAN+rVV10": 2.214, "LDA": 1.956}, "largest_shear_stress_out_of_the_lower_hollow_MPa": {"r²SCAN+rVV10": 665.0, "rev-vdW-DF2": 611.0, "optB86b-vdW": 620.0, "LDA": 591.0}}, "lone_wall_between_opposite_domains": {"model": "These are worked out from each method's sliding curve and the layer's stiffness, by the continuum Frenkel–Kontorova model of two flat sheets that share the strain, and not from a cell with a wall in it. A shear wall runs along the slip, and a tensile one across it. The width is the slip over its steepest gradient.", "layer's_C11_and_C12_N_per_m": {"r²SCAN+rVV10": [579.1, 167.3], "rev-vdW-DF2": [538.8, 154.8], "optB86b-vdW": [539.1, 155.6], "LDA": [560.1, 168.8]}, "shear_wall's_energy_eV_per_nm": {"r²SCAN+rVV10": 1.856, "rev-vdW-DF2": 1.732, "optB86b-vdW": 1.742, "LDA": 1.7}, "shear_wall's_width_nm": {"r²SCAN+rVV10": 6.36, "rev-vdW-DF2": 6.41, "optB86b-vdW": 6.36, "LDA": 6.57}, "tensile_wall's_energy_eV_per_nm": {"r²SCAN+rVV10": 3.113, "rev-vdW-DF2": 2.902, "optB86b-vdW": 2.921, "LDA": 2.877}, "tensile_wall's_width_nm": {"r²SCAN+rVV10": 10.66, "rev-vdW-DF2": 10.73, "optB86b-vdW": 10.66, "LDA": 11.11}}, "r²SCAN+rVV10_along_the_long_diagonal": {"shift_from_the_eclipsed_stacking_A": [0.0, 0.835, 1.669, 2.086, 2.504], "energy_meV_per_cell": [84.8, 48.82, 0.0, 8.8, 16.02], "spacing_A": [3.36, 3.137, 2.911, 2.943, 2.988], "potential's_step_mV": [0.0, 34.9, 159.4, 108.9, 0.0]}, "r²SCAN+rVV10_structure_in_the_first_hollow": {"cell_A": [[2.5036, -1.4454, 0.0], [2.5036, 1.4454, 0.0], [0.0, 0.0, 32.0]], "fractional_positions": {"N": "0.0000 0.0000 0.2377; 0.3333 0.3333 0.3072; 0.3333 0.3333 0.3850; 0.0000 0.0000 0.4545; 0.3333 0.3333 0.5455; 0.6667 0.6667 0.6150; 0.6667 0.6667 0.6928; 0.3333 0.3333 0.7623", "Si": "0.3333 0.3333 0.2531; 0.3333 0.3333 0.4392; 0.6667 0.6667 0.5608; 0.6667 0.6667 0.7470", "Mo": "0.6667 0.6667 0.3461; 0.0000 0.0000 0.6539"}}, "run_times": ["r²SCAN+rVV10 relaxation in VASP, 7 runs (7 to 14 atoms): 124 to 655 s each on 16 vCPUs (AMD EPYC, Intel Xeon).", "r²SCAN+rVV10 relaxation in VASP, 4 runs (14 atoms): 699 to 1,758 s each on 32 vCPUs (AMD EPYC).", "r²SCAN+rVV10 single point and bands in VASP (14 atoms): 387 s on 32 vCPUs (AMD EPYC).", "r²SCAN+rVV10 single points in VASP (14 atoms): 1,264 s on 16 vCPUs (AMD EPYC).", "rev-vdW-DF2 relaxation in VASP, 2 runs (7 atoms): 90 to 238 s each on 8 vCPUs (AMD EPYC).", "rev-vdW-DF2 relaxation in VASP, 7 runs (7 to 14 atoms): 178 to 1,306 s each on 16 vCPUs (AMD EPYC, Intel Xeon).", "rev-vdW-DF2 single point and bands in VASP (14 atoms): 147 s on 32 vCPUs (AMD EPYC).", "rev-vdW-DF2 single point and bands with spin–orbit coupling in VASP (14 atoms): 918 s on 32 vCPUs (AMD EPYC).", "rev-vdW-DF2 single points in VASP (14 atoms): 615 s on 16 vCPUs (AMD EPYC).", "optB86b-vdW relaxation in VASP, 2 runs (7 atoms): 76 to 247 s each on 8 vCPUs (AMD EPYC).", "optB86b-vdW relaxation in VASP, 7 runs (7 to 14 atoms): 184 to 1,750 s each on 16 vCPUs (AMD EPYC, Intel Xeon).", "optB86b-vdW single point and bands in VASP (14 atoms): 157 s on 32 vCPUs (AMD EPYC).", "optB86b-vdW single points in VASP (14 atoms): 809 s on 16 vCPUs (AMD EPYC).", "LDA relaxation in VASP, 2 runs (7 atoms): 56 to 139 s each on 8 vCPUs (AMD EPYC).", "LDA relaxation in VASP, 7 runs (7 to 14 atoms): 165 to 886 s each on 16 vCPUs (AMD EPYC, Intel Xeon).", "LDA single point and bands in VASP (14 atoms): 163 s on 32 vCPUs (Intel Xeon).", "LDA single points in VASP (14 atoms): 634 s on 16 vCPUs (AMD EPYC).", "HSE06-D3(BJ) single point in VASP, 3 runs (14 atoms): 632 to 1,121 s each on 32 vCPUs (AMD EPYC, Intel Xeon).", "r²SCAN+rVV10 single points with spin in VASP (14 atoms): 1,301 s on 16 vCPUs (AMD EPYC).", "r²SCAN+rVV10 single points of the layers, together and alone, in VASP (14 atoms): 459 s on 16 vCPUs (AMD EPYC)."]}